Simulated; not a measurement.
{"formula": "NaFe3(SO4)2(OH)6", "space_group": "C2", "property": "orbital make-up of the electronic states", "method": {"name": "r²SCAN+U (U = 2.5 eV on Fe), with Löwdin's projections of the states", "program": "our DFT code", "known_error": "In our tests on eleven compounds of Cr to Ni, VASP's U, which acts on other orbitals than our DFT code's, gave the d states 1 to 9 points more of the valence edge, in one made the lowest empty state another band's, and moved the d states' centre up by up to 0.4 eV and the anion's p down by up to 0.6 in the five where those were compared, while another choice of orbitals often changes a share by 10 to 60% of itself."}, "notes": ["Our DFT code projects the states on free atoms' orbitals, made orthogonal by Löwdin's method, and our own script averages over energy, so counts and shares are approximate.", "A shell's centre is the mean energy of the middle 80% of its filled states, over all its element's atoms, and its marks are the means around their 10% and 90% points. Its count includes its share of the bonds, so a formally empty shell has one too.", "What a shell has below the lowest energy that is counted, as in the 2s bands of N, O and F, is left out, so its count can be short.", "Energies are from the valence-band top, and states are counted down to −12 eV. A shell may have gaps between its marks, so its centre is a mean and needn't be a level. Weight in a distant band can pull a mark far out, and the centre too.", "The U lowers the filled states of the shell that it acts on and raises the empty ones, so these figures depend on its size.", "The shares of the highest filled and the lowest empty state are means over any states that are degenerate with them. Those within 0.3 eV can differ, since a flatter band nearby can outweigh that state.", "The rest of the states lies in shells that aren't named, such as most elements' outer s, or in no orbital, as between the atoms. Most metals' empty p shells aren't projected on, so their neighbours' counts and shares take in part of that weight.", "The remaining notes are on the crystal's structure and ground state.", "In our tests on oxides, the gap in r²SCAN with a U missed measured ones by 0.5 eV on average, and was about as often too wide as too narrow.", "r²SCAN+U can choose the wrong magnetic order, or give one to a crystal that really has none."], "caution": "The crystal's structure or ground state is in some doubt; see the notes after the results.", "structure": {"cell": {"a": 11.782, "b": 7.344, "c": 6.936, "beta": 121.2}, "sites": [["Na", "2a", 0, 0, 0], ["Fe", "2b", 0, 0.9816, 0.5], ["Fe", "4c", 0.249, 0.7327, 0.9998], ["H", "4c", 0.012, 0.6884, 0.6936], ["H", "4c", 0.0125, 0.2785, 0.692], ["H", "4c", 0.193, 0.4828, 0.7183], ["S", "4c", 0.1869, 0.4824, 0.3141], ["O", "4c", 0.069, 0.1708, 0.7434], ["O", "4c", 0.07, 0.7948, 0.7421], ["O", "4c", 0.098, 0.4832, 0.4037], ["O", "4c", 0.1613, 0.317, 0.1744], ["O", "4c", 0.1615, 0.6475, 0.1742], ["O", "4c", 0.1734, 0.9822, 0.4955], ["O", "4c", 0.2426, 0.483, 0.8827]], "relaxed_in": "r²SCAN+U (U = 2.5 eV on Fe)", "starting_structure": "a measured one from the Crystallography Open Database"}, "values": {"filled_shells": {"Fe 3d": {"electrons_per_atom": 5.6, "centre_eV": -5.85, "lower_mark_eV": -7.5, "upper_mark_eV": -2.0}, "H 1s": {"electrons_per_atom": 0.3, "centre_eV": -6.06, "lower_mark_eV": -7.7, "upper_mark_eV": -4.3}, "S 3p": {"electrons_per_atom": 1.2, "centre_eV": -6.75, "lower_mark_eV": -7.9, "upper_mark_eV": -3.8}, "O 2p": {"electrons_per_atom": 5.0, "centre_eV": -3.37, "lower_mark_eV": -7.2, "upper_mark_eV": -1.0}}, "shares_within_0.3_eV_of_the_valence_band_top_percent": {"O 2p": 73, "Fe 3d": 23, "the rest": 4}, "shares_within_0.3_eV_of_the_conduction_band_bottom_percent": {"Fe 3d": 92, "O 2p": 6, "the rest": 1}, "shares_of_the_highest_filled_state_percent": {"O 2p": 77, "Fe 3d": 20, "the rest": 3}, "shares_of_the_lowest_empty_state_percent": {"Fe 3d": 93, "O 2p": 5, "H 1s": 1, "the rest": 1}}, "ground_state": {"method": "r²SCAN+U", "program": "our DFT code", "energy_above_hull_meV_per_atom": 0, "magnetic_order": "antiferromagnetic"}, "notes_on_the_results": {"notes": ["The remaining notes are on the crystal's structure and ground state.", "The crystal's relaxation began in space group R-3m with 26 atoms in the primitive cell, and didn't keep that symmetry.", "In rougher runs, whose k-points may differ, another magnetic order has nearly the lowest one's energy, and a gap in r²SCAN+U that is about 0.3 eV narrower.", "A non-collinear magnetic order, of which none was calculated, is likely to be lower."]}, "run_times": {"this_property": ["Our DFT code, r²SCAN+U single point with density of states (52 atoms, 48 k-points, 384-point k-mesh for the density of states, spin-polarised): 9.3 min on 16 vCPUs (AMD EPYC)."]}}